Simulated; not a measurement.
{"formula": "Sc6NiSi2", "space_group": "P-62m", "property": "orbital make-up of the electronic states", "method": {"name": "r²SCAN, with Löwdin's projections of the states", "program": "our DFT code", "known_error": "In our tests on 61 crystals, our DFT code and VASP agreed within 0.05 eV on a centre and 1 point on a share nine times in ten, but another choice of orbitals often changes a share by 10 to 60% of itself, and typically moves a centre by 0.1 eV, or by 0.3 for an early metal's d and 0.7 for a metal's p."}, "notes": ["Our DFT code projects the states on free atoms' orbitals, made orthogonal by Löwdin's method, and our own script averages over energy, so counts and shares are approximate.", "A shell's centre is the mean energy of the middle 80% of its filled states, over all its element's atoms, and its marks are the means around their 10% and 90% points. Its count includes its share of the bonds, so a formally empty shell has one too.", "Energies are from the Fermi level, and states are counted down to −12 eV, or −17 for Sc 3d and Si 3p. A shell may have gaps between its marks, so its centre is a mean and needn't be a level. Weight in a distant band can pull a mark far out, and the centre too.", "Densities of states are of both spins, and are converged to about 5%, except beside narrow peaks and in dips. Those at the Fermi level are averaged over about 0.1 eV, so beside a steep edge they take in its tail.", "The rest of the states lies in shells that aren't named, such as most elements' outer s, or in no orbital, as between the atoms. Most metals' empty p shells aren't projected on, so their neighbours' counts and shares take in part of that weight.", "The d shell of Sc is wide enough to take in part of the neighbours' states, so its weight in the filled states and at the Fermi level can be too high.", "The remaining notes are on the crystal's structure and ground state.", "r²SCAN can give a metal moments that are too large, or that the real one lacks, and can choose the wrong order."], "structure": {"cell": {"a": 7.418, "c": 3.741}, "sites": [["Sc", "3f", 0.4073, 0, 0], ["Sc", "3g", 0.7493, 0, 0.5], ["Ni", "1a", 0, 0, 0], ["Si", "2d", "1/3", "2/3", 0.5]], "relaxed_in": "r²SCAN", "starting_structure": "a calculated one from the Open Quantum Materials Database"}, "values": {"filled_shells": {"Sc 3d": {"electrons_per_atom": 1.8, "centre_eV": -1.44, "lower_mark_eV": -3.9, "upper_mark_eV": -0.2}, "Ni 3d": {"electrons_per_atom": 8.8, "centre_eV": -2.17, "lower_mark_eV": -2.6, "upper_mark_eV": -1.6}, "Si 3p": {"electrons_per_atom": 3.4, "centre_eV": -2.27, "lower_mark_eV": -3.8, "upper_mark_eV": -0.7}}, "states_at_the_fermi_level_per_eV_per_atom": 0.66, "mean_states_per_eV_per_atom_in_ranges_from_the_fermi_level": {"−1.5 to 0 eV": 0.71, "−0.3 to 0 eV": 0.83, "0 to 0.3 eV": 0.56, "0 to 1.5 eV": 0.87}, "shares_at_the_fermi_level_percent": {"Sc 3d": 74, "Si 3p": 10, "Ni 3d": 5, "the rest": 10}, "states_at_the_fermi_level_per_eV_per_atom_of_its_element": {"Sc 3d": 0.74, "Ni 3d": 0.32, "Si 3p": 0.29}}, "ground_state": {"method": "r²SCAN", "program": "our DFT code", "energy_above_hull_meV_per_atom": 50, "magnetic_order": "ferromagnetic"}, "notes_on_the_results": {"notes": ["Within 1.5 eV of the Fermi level the density of states, per eV and atom and averaged over about 0.1 eV, is highest (1.49) at +0.60 eV. It stays above half of that from +0.38 to +1.13 eV. Within 1.5 eV of the Fermi level it is lowest (0.25) at −1.30 eV."]}, "run_times": {"this_property": ["Our DFT code, r²SCAN single point with density of states (9 atoms, 360 k-points, 1,800-point k-mesh for the density of states, spin-polarised): 50 s on 16 vCPUs (AMD EPYC)."]}}